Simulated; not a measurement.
{"formula": "Ca5Te3O14", "space_group": "Cmce", "property": "lattice thermal conductivity", "of": {"temperature_K": 300}, "method": {"name": "the phonons' Boltzmann equation by relaxation times, with three-phonon and isotope scattering, and wave-like tunnelling between branches, on forces from r²SCAN", "program": "The DFT code and phono3py 4.13, with our own scripts for the force constants", "known_error": "In our tests near 300 K, some in PBEsol, crystals that were too anharmonic for this method or had imaginary modes came out at 0.3 to 4 times the measured value."}, "notes": ["The crystal is taken as perfectly ordered, and any mixing of its elements on one kind of site, as in a solid solution, would usually lower the conductivity, and greatly if their masses differ widely.", "An element's sites are numbered in the order in which the structure lists them.", "Wavevectors q are in the reciprocal axes of the conventional cell.", "The values leave out spin–orbit coupling.", "The remaining notes are on the crystal's structure and ground state.", "The gap in r²SCAN is typically 20 to 30% too narrow, by our tests."], "caution": "Some of these results are doubtful; see the notes after them.", "values": {"conductivity_W_per_m_K": null}, "structure": {"cell": {"a": 10.443, "b": 10.397, "c": 10.477}, "sites": [["Ca", "4a", 0, 0, 0], ["Ca", "8e", 0.25, 0.0178, 0.25], ["Ca", "8f", 0, 0.2457, 0.7738], ["Te", "4b", 0.5, 0, 0], ["Te", "8c", 0.25, 0.25, 0], ["O", "8f", 0, 0.0552, 0.6695], ["O", "16g", 0.1272, 0.1206, 0.4367], ["O", "16g", 0.143, 0.1798, 0.1295], ["O", "16g", 0.165, 0.1317, 0.8879]], "relaxed_in": "r²SCAN", "starting_structure": "a calculated one from the Materials Project"}, "ground_state": {"method": "r²SCAN", "program": "dft", "energy_above_hull_meV_per_atom": 0, "magnetic_order": "none"}, "notes_on_the_results": {"notes": ["The conductivity isn't settled, since the fitted force constants give imaginary phonons, among them one of 0.4i cm⁻¹ at the zone-boundary point q = (1, 0, 0) (in the Brillouin zone of Cmce), with 41% of its kinetic energy on O (19% on O1 and 15% on O2), 41% on Ca (39% on Ca2) and 18% on Te (18% on Te2), which may be the fit's error or a real instability.", "With the imaginary modes simply left out, phono3py gives 1.9 W/(m K) at 300 K, as a mean over directions, with principal values from 1.6 to 2.1. That is by relaxation times and tunnelling, and without four-phonon scattering. It may be far off, and counts as no value. In our test in DFT, five real crystals with modes of up to 110i cm⁻¹ came out at 0.3 to 1.9 times their measured conductivities.", "Its harmonic spectrum, by frozen waves, leaves it unsettled whether any mode is imaginary. The lowest came out at 11i cm⁻¹ at the zone-boundary point q = (1, 0, 0)."]}, "run_times": {"this_property": ["Drawing of randomly displaced supercells: 3 s on 4 vCPUs (AMD EPYC).", "r²SCAN single point, 40 runs: from 9 s (132 atoms, 2 k-points) to 85 s (220 atoms, 6 k-points) on 16 vCPUs (AMD EPYC), summing to 20 min.", "r²SCAN DFPT permittivity and Born charges with their ground state (44 atoms, 32 k-points, further k-points of its own for the field's response): 50 s on 16 vCPUs (AMD EPYC).", "phono3py, harmonic phonons, after a fit of force constants to given forces (44 atoms, 250 q-points): 2.1 min on 16 vCPUs (AMD EPYC).", "phono3py, phonon Boltzmann transport by relaxation times with three-phonon scattering, after a fit of force constants to given forces (44 atoms, 250 q-points): 12 min on 16 vCPUs (AMD EPYC).", "Together these used 9.4 vCPU-hours."]}}